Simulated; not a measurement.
{"formula": "Ac2SnCl2", "space_group": "P-3m1", "property": "refractive index and optical absorption", "method": {"name": "r²SCAN+rVV10 by independent particles, moved to HSE06's gap, without excitons, local fields, phonons or spin–orbit coupling", "program": "dft", "known_error": "In our tests on 54 crystals with direct gaps over 1.2 eV, it missed the refractive index measured below the gap by 3% on average, while Abbe numbers were about a quarter too high, and absorption near the edge was often only half the measured."}, "caution": "Some of these results are doubtful; see the notes after them.", "values": {"refractive_index_at_long_wavelengths": 3.09, "electronic_permittivity": 9.52, "refractive_index_at_589_nm": 2.79, "refractive_index_at_589_nm_by_polarisation": {"across c": 2.47, "along c": 3.56}, "birefringence_at_long_wavelengths": 0.374, "birefringence_at_589_nm": 1.094, "abbe_number": null, "onset_of_direct_absorption_at_1_per_μm_eV": 1.14, "onset_above_band_gap_eV": 0.24, "onset_of_direct_absorption_at_10_per_μm_eV": 1.34, "direct_absorption_at_589_nm_per_μm": 29, "efficiency_of_an_ideal_solar_cell_0.5_μm_thick_by_direct_absorption_percent": 23.9}, "structure": {"cell": {"a": 4.877, "c": 8.165}, "sites": [["Ac", "2d", "1/3", "2/3", 0.223], ["Sn", "1a", 0, 0, 0], ["Cl", "2d", "1/3", "2/3", 0.6139]], "relaxed_in": "r²SCAN+rVV10", "starting_structure": "a calculated one from the Alexandria database"}, "ground_state": {"method": "r²SCAN+rVV10", "program": "dft", "energy_above_hull_meV_per_atom": 12, "magnetic_order": "none"}, "notes_on_the_results": {"notes": ["Every transition is moved up by 0.23 eV, which makes the least direct gap 1.14 eV, as in HSE06. The band gap in HSE06 is 0.90 eV, and without phonons nothing is absorbed between the two.", "The transition across r²SCAN+rVV10's least direct gap, at M, is allowed: its Kane energy 2|p|²/m is 1.37 eV, as a mean over polarisations (2.0 across c and 0.00 along c).", "Some polarisation reaches 1 per μm at 1.14 eV, and at 1.36 eV all of them do, a spread of 0.22 eV. By axis, it is first reached at 1.14 eV across c and 1.36 eV along c.", "Up to 8 eV, the mean ε₂, smoothed by 0.1 eV, has peaks of 8.3 at 1.8 eV, 7.0 at 3.1 eV, 9.8 at 4.7 eV and 3.2 at 7.4 eV.", "Light of 589 nm lies above the direct gap, so the index there is the real part of a complex one, which we haven't tested and which can change fast with the wavelength. The mean index doesn't rise from 656 nm to 486, where it is 3.13 and 2.66, so it has no Abbe number.", "Sunlight (AM1.5G) offers 52.1 mA/cm² above the band gap of 0.90 eV, of which a film 500 nm thick on a mirror, with no reflection at its front, absorbs 42.8 by direct transitions. With only the radiative loss of a perfect absorber with that gap, a film's efficiency would be 23.9%.", "Spin–orbit coupling, which is left out, narrows the least direct gap by 0.06 eV, and may move the onsets by as much.", "The onsets share the error of HSE06's gap. In our tests on 27 semiconductors to which it gave under 1 eV, HSE06 missed the measured gap by 0.2 eV on average.", "The remaining notes are on the crystal's structure and ground state.", "At its size, the gap in r²SCAN+rVV10 is typically 20 to 40% too narrow, by our tests, and can be under half the real one."]}, "run_times": {"this_property": ["HSE06 single point with band energies (5 atoms, 144 k-points, bands at 1 k-point): 19 s on 16 vCPUs (Intel Xeon).", "r²SCAN+rVV10 single point with independent-particle optics, 2 runs (5 atoms, 243 k-points): 53 s (1 k-point for the optics, 33 empty bands) and 15 min (54 empty bands, k·p interpolation between the k-points) on 4 vCPUs (Intel Xeon).", "Together these used 67 vCPU-minutes."]}}